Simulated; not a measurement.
{"formula": "CdIn4As4Se", "space_group": "R3m", "property": "relaxed structure and formation energy", "method": {"name": "r²SCAN+rVV10", "program": "dft", "known_error": "On compounds with a large volume per atom in our tests, it missed measured formation enthalpies by 0.06 eV per atom and volumes by 1.7% on average. Its competing phases and elements may have used one too. Put on one zero, their energies agreed within 0.13 meV per atom in nine of ten, but about one magnetic run in fifty ended in another state."}, "notes": ["A learned potential took the relaxation's first steps, and DFT finished it. No distortion of lower symmetry was looked for, except any that an order of spins or orbitals brings, so the crystal may be unstable against one.", "The hull is built from a list of measured and predicted phases of these elements, in the same method. Most of those were relaxed by a learned potential and then loosely by DFT, which in a few left the potential's cell as it was.", "A label such as In1 counts that element's sites, in the structure's order.", "The formation energy is relative to hcp Cd, fcc In, grey As and trigonal Se.", "Our list of phases has no other structure of this formula, so none was compared."], "caution": "Some of these results are doubtful; see the notes after them.", "values": {"formation_energy_eV_per_atom": -0.425, "energy_above_hull_meV_per_atom": 8, "cohesive_energy_eV_per_atom": 3.11, "band_gap_eV": 0.14, "gap_is_direct": true, "least_direct_gap_eV": 0.14, "density_g_per_cm3": 5.6, "volume_Å3_per_atom": 28.2, "magnetic_order": "none", "dimensions_of_bonding": 3, "is_polar": true, "nearest_neighbours_Å": {"Cd–As": 2.59, "In–As": 2.62, "In–Se": 2.62}, "neighbours": {"Cd": "1 As at 2.59 Å and 3 Se at 2.68 Å [CdAsSe₃ tetrahedron]", "In1, In2 and In4": "4 As at 2.63 to 2.65 Å [InAs₄ tetrahedron]", "In3": "1 Se at 2.62 Å and 3 As at 2.62 Å [InSeAs₃ tetrahedron]", "As1": "1 Cd at 2.59 Å and 3 In at 2.63 Å", "As2, As3 and As4": "4 In at 2.62 to 2.65 Å", "Se": "1 In at 2.62 Å and 3 Cd at 2.68 Å"}, "lowest_mixture_of_other_formulas": [{"formula": "InAs", "space_group": "F-43m", "share_of_atoms": 0.8, "formation_energy_eV_per_atom": -0.36, "structure_is_from": "the Materials Project"}, {"formula": "CdSe", "space_group": "P6_3mc", "share_of_atoms": 0.2, "formation_energy_eV_per_atom": -0.726, "structure_is_from": "the Materials Project"}], "energy_above_that_mixture_meV_per_atom": 8}, "structure": {"cell": {"a": 4.299, "c": 52.852}, "sites": [["Cd", "3a", 0, 0, 0], ["In", "3a", 0, 0, 0.1983], ["In", "3a", 0, 0, 0.3986], ["In", "3a", 0, 0, 0.5978], ["In", "3a", 0, 0, 0.7984], ["As", "3a", 0, 0, 0.049], ["As", "3a", 0, 0, 0.2484], ["As", "3a", 0, 0, 0.4488], ["As", "3a", 0, 0, 0.8486], ["Se", "3a", 0, 0, 0.6474]], "relaxed_in": "r²SCAN+rVV10", "before_relaxation": {"source": "a calculated one, made by putting other elements into a structure from the Materials Project or the Crystallography Open Database and relaxing it with the learned potential PET-OMat", "space_group": "R3m", "cell": {"a": 4.385, "c": 53.588}, "sites": [["Cd", "3a", 0, 0, 0], ["In", "3a", 0, 0, 0.1984], ["In", "3a", 0, 0, 0.3988], ["In", "3a", 0, 0, 0.598], ["In", "3a", 0, 0, 0.7986], ["As", "3a", 0, 0, 0.0492], ["As", "3a", 0, 0, 0.2487], ["As", "3a", 0, 0, 0.4491], ["As", "3a", 0, 0, 0.8489], ["Se", "3a", 0, 0, 0.6477]]}}, "notes_on_the_results": {"notes": ["With a gap as narrow as this crystal's, r²SCAN+rVV10 can put the wrong valley lowest, as it does in Ge.", "Through its 1 As and 3 Se, Cd shares corners with 6 Cd (Cd–Se–Cd 106°) and 6 In. Through their 4 As, In1 and In4 each share corners with 12 In (In–As–In 109 to 110°). Through its 4 As, In2 shares corners with 3 Cd and 9 In (In–As–In 109 to 110°). Through its 3 As and 1 Se, In3 shares corners with 3 Cd and 9 In (In–As–In 109 to 110°).", "No moments survive from a start with parallel spins.", "The band gap is direct, at Γ.", "In r²SCAN+rVV10, a gap as narrow as this crystal's is often half the real one, or less."]}, "run_times": {"relaxation_and_ground_state": ["r²SCAN+rVV10 single point (10 atoms, 49 k-points, spin-polarised): 6 s on 16 vCPUs (AMD EPYC).", "r²SCAN+rVV10 single point, 4 runs (10 atoms): from 5 s (49 k-points, light settings) to 29 s (200 k-points) on 4 vCPUs, summing to 70 s.", "r²SCAN+rVV10 relaxation (10 atoms, 169 k-points, 5 steps): 75 s on 4 vCPUs (Intel Xeon Platinum 8175M).", "r²SCAN+rVV10 single point with band energies, 3 runs (10 atoms, 100 k-points): from 11 s (bands at 3 k-points) to 33 s (bands at 55 k-points) on 4 vCPUs, summing to 64 s.", "Together these used 16 vCPU-minutes."]}}